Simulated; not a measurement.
{"formula": "NbPt9Cu2", "space_group": "P4/mmm", "property": "electric field gradients and quadrupole couplings", "method": {"name": "r²SCAN", "program": "our DFT code", "known_error": "In our tests on 74 crystals, 83 quadrupole couplings of various elements lay typically 10% from the measured ones, and within 25% four times in five, though small ones can be far off."}, "notes": ["The gradients are for atoms at rest. Vzz is the tensor's principal value of largest size. A coupling is the size of eQVzz/h, for the isotope's tabulated quadrupole moment Q (Stone, IAEA, INDC(NDS)-0833, 2021). A site's number counts its element's sites in the structure's order. The gradients are calculated with harder PAW data than usual, which can change the gradients at elements other than Pt by about a tenth.", "Spin–orbit coupling is left out, which can move the gradients at and beside Pt. In our tests it moved some heavy elements' by next to nothing, and Bi's in Bi₂Se₃ by over half."], "caution": "Some of these results are doubtful; see the notes after them.", "values": {"sites": {"Nb": {"Vzz_1e21_V_per_m2": -0.7, "asymmetry": 0.0, "isotope": "93Nb", "quadrupole_coupling_size_MHz": 5.38, "highest_NQR_line_MHz": 0.896}, "Cu": {"Vzz_1e21_V_per_m2": 0.47, "asymmetry": 0.0, "isotope": "63Cu", "quadrupole_coupling_size_MHz": 2.52, "highest_NQR_line_MHz": 1.26}}}, "structure": {"cell": {"a": 3.913, "c": 11.627}, "sites": [["Nb", "1a", 0, 0, 0], ["Pt", "1c", 0.5, 0.5, 0], ["Pt", "2e", 0, 0.5, 0.5], ["Pt", "2h", 0.5, 0.5, 0.3347], ["Pt", "4i", 0, 0.5, 0.1686], ["Cu", "2g", 0, 0, 0.3396]], "relaxed_in": "r²SCAN", "starting_structure": "a calculated one from the Alexandria database"}, "ground_state": {"method": "r²SCAN", "program": "our DFT code", "energy_above_hull_meV_per_atom": 23, "magnetic_order": "none"}, "notes_on_the_results": {"notes": ["At Pt2, a coarser mesh of k-points changes the gradient by 18%.", "At Pt3, a coarser mesh of k-points changes the gradient by 11%.", "By Löwdin's projections, Pt1's d orbitals hold 8.91 electrons, and dxy + dx²−y² − (dxz + dyz)/2 − dz² is −0.04, with z along the axis of Vzz; Pt2's d orbitals hold 9.00 electrons, and dxy + dx²−y² − (dxz + dyz)/2 − dz² is −0.05, with z along the axis of Vzz; Pt4's d orbitals hold 8.94 electrons, and dxy + dx²−y² − (dxz + dyz)/2 − dz² is +0.03, with z along the axis of Vzz. These counts move charge from anions to cations, so they compare only between sites with like neighbours, and to about 0.03 electron. A positive imbalance makes Vzz more positive, but uneven p orbitals, which aren't counted, often outweigh it.", "The gradient at Pt1, Pt2, Pt3 and Pt4 is what is left of large parts that cancel. In our repeats of gradients over 0.3 × 10²¹ V/m² that passed our other checks, our DFT code's and VASP's sizes differed by over a quarter at 3 of 36 sites of Pd and 12 of 55 of Pt.", "At Nb and Cu, a coarser mesh of k-points may change the gradient by up to a quarter, or by 0.04 × 10²¹ V/m² where it is small."]}, "run_times": {"this_property": ["Our DFT code, r²SCAN single point with electric field gradients (12 atoms, 1,024 k-points, 800 eV cutoff): 42 s on 16 vCPUs (Intel Xeon).", "Our DFT code, r²SCAN single point with electric field gradients (12 atoms, 486 k-points, 800 eV cutoff): 1.8 min on 4 vCPUs (Intel Xeon).", "Our DFT code, r²SCAN single point (12 atoms, 486 k-points): 56 s on 4 vCPUs (Intel Xeon).", "Together these used 22 vCPU-minutes."]}}